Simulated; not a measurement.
{"formula": "CdZn4Se4S", "space_group": "Imm2", "property": "point defect", "of": {"defect": "Cd on Zn's site", "site": ["Zn", "4d", 0, 0.203, 0.0213]}, "method": {"name": "r²SCAN supercell at one k-point, searched from several starting structures in PBEsol, corrected for its size, and set against HSE06's band edges", "program": "VASP 6.6.1, with our DFT code for the band edges and the permittivity, and pydefect 0.10.1 for the correction", "known_error": "This sort of defect wasn't checked systematically, but donors' levels deeper than 0.1 eV were 0.4 eV from measured ones on average, and anion vacancies' 0.6 eV; formation energies were 0.5 eV off for Schottky and Frenkel pairs, nearly all in halides, and a like calculation of neutral oxygen vacancies was 0.8 eV off."}, "notes": ["An electron that might trap itself beside it wasn't sought. Only the nearest neighbours are listed, so longer bonds may be left out.", "The remaining notes are on the crystal's structure and ground state.", "The gap in r²SCAN is typically 20 to 30% too narrow, by our tests."], "caution": "Some of these results are doubtful; see the notes after them.", "structure": {"cell": {"a": 4.03, "b": 20.11, "c": 5.722}, "sites": [["Cd", "2a", 0, 0, 0], ["Zn", "4d", 0, 0.203, 0.0213], ["Zn", "4d", 0, 0.4007, 0.0198], ["Se", "4d", 0, 0.105, 0.2758], ["Se", "4d", 0, 0.3016, 0.2743], ["S", "2b", 0, 0.5, 0.2309]], "relaxed_in": "r²SCAN", "starting_structure": "a calculated one from the Materials Project"}, "values": {"host_band_gap_eV": 2.3, "stable_charges": [0], "transition_levels": [], "formation_energy_with_fermi_level_at_valence_band_top_eV": {"0": 0.11}, "formation_energy_with_fermi_level_in_mid_gap_eV": 0.11, "growth_for_these_energies": {"favours_the_defect": "most", "chemical_potentials_from_elements_at_0_K_eV": {"Cd": 0.0, "Zn": -0.17}, "in_equilibrium_with": ["the phases into which the crystal would decompose, in its place", "solid CdSe from the Materials Project", "solid ZnSe from the Materials Project"]}}, "ground_state": {"method": "r²SCAN", "program": "our DFT code", "energy_above_hull_meV_per_atom": 13, "magnetic_order": "none"}, "notes_on_the_results": {"notes": ["Charges from +2 to −2 were calculated, in a supercell of 50 atoms whose images lie 9.9 Å apart. There, at one mean-value k-point, away from Γ, VASP relaxed 18 defect structures with PBEsol, and then, with r²SCAN, the best at each charge that the defect held. A relaxation stops, often at its first step in the second functional, once it is predicted to gain under 4 meV more in the first or 8 meV in the second, and that gain is counted. One that runs out of steps may have up to 50 meV left. The size correction (after Kumagai and Oba) uses a static permittivity of 9.5. Of two sites it is on the one that is lowest at a charge of 0, by 0.04 eV in PBEsol. Its other charges were started only there, and on another site its levels may differ.", "Aligned by the mean electrostatic potential, HSE06's valence-band top lies 0.34 eV below r²SCAN's, and its conduction-band bottom 0.21 eV above r²SCAN's, whose gap is 1.75 eV with the supercell's settings. Unless it is said below, a deep level stays put while those edges move, so its depth changes by that edge's shift.", "The defect is neutral at every Fermi level, with no level in the gap.", "At a charge of 0, it has 4 Se at 2.61 Å, where Zn had 4 Se at 2.46 Å.", "These energies put the crystal 13 meV per atom above its competing phases of other formulas, which is within the functional's error, so it is taken as level with them, which narrows the chemical potentials' range or fixes them.", "With the Fermi level at the valence-band top, the formation energy is 1.60 eV at a charge of +2. By these runs that charge is never stable, and in a larger cell the defect may not keep it."]}, "run_times": {"this_property": ["Our DFT code, r²SCAN single point (10 atoms, 40 k-points): 6 s on 4 vCPUs (AMD EPYC 9R45).", "Our DFT code, HSE06 single point (10 atoms, 48 k-points): 54 s on 16 vCPUs (Intel Xeon).", "Our DFT code, r²SCAN single point with band energies (10 atoms, 100 k-points, bands at 4 k-points): 33 s on 4 vCPUs (Intel Xeon Platinum 8259CL).", "Our DFT code, r²SCAN DFPT Γ-point phonons, permittivity and Born charges with their ground state (10 atoms, 60 k-points, 405-point k-mesh for the density and further k-points of its own for the field's response): 6.5 min on 4 vCPUs (Intel Xeon 6975P-C).", "pydefect, finite-size charge corrections, 15 runs: 2 to 3 s each on 4 vCPUs (AMD EPYC), summing to 37 s.", "Its runs, timed or not, include those on the perfect crystal, and any on an element, but not those behind its hull of competing phases."]}}